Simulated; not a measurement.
{"material": "amorphous SiO₂/largely crystalline HfO₂ with an oxide layer of 50% Al and 50% Mg", "family": "dipole layers between amorphous silica and largely crystalline hafnia", "design": {"dopant": "Al", "codopant": "Mg", "share": 50}, "added_cations_1e14_per_cm2": {"Al": 3.63, "Mg": 3.63}, "method": "Learned potentials made this structure. NEP89 quenched the two films, and PET-MAD relaxed them, and then, with every mass set to 25 u, melted the middle of the stack at 5000 K, held it at 3200 K for 4.5 ps, cooled it to 1400 K in 9 ps and then to 100 K, and relaxed it. r²SCAN at 500 eV (PAW, Γ point, dipole correction) then relaxed it for up to 12 steps, towards 0.12 eV/Å. Atoms tagged 0 stayed where the potentials put them, and those tagged 2 moved as one body. The undoped stacks' and crystalline oxides' values were calculated beforehand in the DFT code, with the same PAW files. A threshold shift is the vacuum step of a blank, which is the same stack with a layer of HfO₂, less this stack's.", "check_against_measurements": "This method missed its check: for six elements, differences between mean shifts were 0.32 V off, where 0.25 was allowed and predicting no change gives 0.44. That supports a large change's direction, and not its size. The other quantities are unchecked. Measured with Al alone, in other stacks: +40 mV for each 10¹⁴/cm² (Suarez-Segovia et al., IEEE Electron Device Letters), and +0.12 V for 0.56 nm of its oxide (Zheng et al., IEEE Transactions on Electron Devices, 2022).", "limits": "There is no silicon channel, gate metal or fixed charge, and the layer was put at the interface by hand. The potentials have no explicit long-range electrostatics. PET-MAD's energies favour large dipoles more than r²SCAN's do, so it probably exaggerates differences between layers. The slab's free faces can set its gap. The melt's height is fixed by an assumed volume for each oxide, which the added thickness mostly repeats.", "note": "This is one small glass. Its step scatters from glass to glass by 0.6 to 1.2 V, depending on the layer, so only the mean of many is a prediction. A state's shares are as the DFT code divides it among the atoms, and another division would give other shares.", "zero_of_the_shifts": "The blank only adds HfO₂ to HfO₂, which should shift nothing, yet its vacuum step lies 0.26 ± 0.05 V from that of the stack with no layer, for an unknown cause. So the zero of these shifts is unsure by about that much, and those from the blank were mostly more negative than the measured ones.", "threshold_shift_of_all_cells_V": {"mean": -0.264, "standard_error": 0.083, "cells": 128, "mean_from_the_stack_with_no_layer": 0.0}, "r2SCAN": {"vacuum_step_hafnia_less_silica_eV": -0.161, "slab_gap_eV": 4.352, "highest_filled_state_shares": {"O": 0.95, "Si": 0.0, "Hf": 0.01, "Mg": 0.0, "Al": 0.04}, "lowest_empty_state_shares": {"O": 0.69, "Si": 0.25, "Hf": 0.04, "Mg": 0.02, "Al": 0.01}, "threshold_shift_V": -1.191, "largest_force_left_eV_per_angstrom": 0.531, "dopants": {"Al": {"effective_coordination_number": 3.96, "oxygen_bond_angstrom": 1.788, "share_of_its_oxygens_on_Si": 0.23, "share_of_its_oxygens_on_Hf": 0.62}, "Mg": {"effective_coordination_number": 4.41, "oxygen_bond_angstrom": 2.035, "share_of_its_oxygens_on_Si": 0.21, "share_of_its_oxygens_on_Hf": 0.74}}, "Si_O_Si_bridges": 46, "oxygens_on_one_Si": 4, "O_O_bonds": 0}, "structure_from_the_learned_potentials": {"cell_angstrom": [10.5, 10.5, 28.0], "elements": "O O O O Si O O Si O Si O Si O O O O O Si Si O O Si Si Si O Si O O O Si O O O Si Si O O O Si O Si O O Si O Si O O Si O O O O O Si O O O O O O Si O Si Si O O O Si O O Si O O Hf O O O O O Hf O Hf Hf O O O Hf Hf O Hf Hf O O Hf Hf O O O O O O O O O Hf O O Hf Hf O O O O O O O Hf O O O Hf Hf Hf O Hf Hf O O O Hf O O O Hf O O O Hf O Hf O Hf O Mg O Al Mg O O Al Al Al O Mg O O Mg O O O O", "tags": "111010101100111010101010011111110101000001110000000000011001110011110001112212122212112122222111111122121221212212112121112111222212211221112122111111111111111111", "positions_angstrom": [[2.836, 5.574, 11.43], [7.616, 8.176, 9.763], [9.714, 1.753, 12.027], [5.884, 2.443, 5.5], [0.679, 1.262, 11.556], [0.564, 1.267, 5.415], [7.143, 2.002, 12.248], [8.22, 1.629, 8.3], [8.847, 6.051, 9.462], [4.038, 5.218, 10.378], [4.979, 0.571, 7.266], [3.121, 4.092, 7.683], [6.786, 10.158, 11.235], [0.372, 8.964, 9.66], [0.92, 7.488, 11.827], [8.508, 2.124, 5.261], [9.182, 8.834, 11.742], [9.2, 8.319, 5.878], [1.536, 8.087, 8.959], [8.0, 7.351, 5.272], [5.626, 1.292, 9.58], [5.835, 0.018, 8.519], [7.548, 8.718, 11.311], [1.862, 1.843, 8.778], [3.276, 1.653, 5.632], [4.386, 7.802, 9.065], [8.426, 1.826, 9.846], [3.285, 4.936, 9.002], [8.794, 6.223, 12.254], [1.362, 6.116, 10.989], [8.317, 3.992, 11.109], [1.32, 6.563, 9.426], [7.012, 6.582, 7.549], [9.131, 5.36, 10.943], [3.934, 6.487, 6.17], [2.998, 8.495, 9.554], [9.583, 1.3, 7.497], [5.411, 6.386, 5.476], [4.66, 1.943, 6.45], [0.157, 7.94, 5.228], [6.974, 6.236, 5.947], [0.912, 10.178, 11.86], [3.167, 1.997, 9.729], [8.413, 2.415, 11.337], [1.915, 0.639, 7.686], [9.534, 1.0, 5.894], [1.792, 3.168, 7.815], [2.84, 7.321, 5.311], [8.152, 7.243, 8.509], [7.395, 0.229, 8.112], [2.162, 9.77, 5.425], [4.149, 7.168, 7.612], [7.429, 4.682, 5.629], [3.195, 5.057, 6.395], [1.643, 8.293, 5.808], [4.669, 1.475, 11.889], [4.873, 6.614, 10.101], [9.048, 9.944, 5.626], [7.467, 2.858, 7.542], [6.986, 8.043, 12.66], [4.847, 3.823, 10.692], [6.153, 0.713, 12.321], [4.41, 3.12, 7.539], [1.981, 0.748, 6.04], [4.597, 2.214, 10.398], [0.771, 1.595, 9.954], [5.39, 9.057, 8.951], [1.681, 1.924, 12.623], [7.337, 3.072, 5.934], [9.196, 7.953, 7.48], [1.437, 8.235, 7.405], [0.234, 8.867, 11.259], [9.746, 0.726, 17.616], [0.556, 8.756, 19.062], [2.239, 0.598, 22.344], [0.486, 6.997, 22.768], [5.443, 4.586, 14.181], [2.242, 9.845, 20.76], [6.972, 9.796, 16.508], [5.74, 9.852, 20.756], [9.238, 0.6, 22.342], [5.739, 7.325, 20.957], [7.593, 7.536, 17.364], [5.739, 0.602, 22.34], [2.527, 3.664, 14.07], [7.485, 8.755, 19.01], [5.739, 2.075, 20.95], [5.676, 9.857, 18.299], [7.49, 8.439, 21.24], [7.49, 4.557, 22.713], [5.738, 5.852, 22.345], [0.49, 3.185, 21.242], [3.99, 4.556, 22.716], [0.492, 3.652, 19.131], [8.718, 0.109, 15.955], [3.976, 1.89, 17.303], [8.677, 9.447, 14.328], [9.29, 8.736, 16.977], [9.807, 3.409, 16.988], [7.716, 4.362, 15.537], [0.489, 4.555, 22.713], [9.24, 7.32, 20.947], [4.35, 2.078, 15.28], [7.492, 6.999, 22.767], [3.914, 10.363, 17.352], [7.49, 3.189, 21.239], [2.239, 7.318, 20.954], [4.119, 5.7, 18.62], [3.988, 8.437, 21.244], [9.134, 4.494, 18.557], [7.489, 9.807, 22.715], [0.488, 9.804, 22.71], [7.525, 3.401, 19.122], [2.239, 2.068, 20.952], [2.574, 3.558, 16.894], [3.901, 8.678, 19.126], [3.987, 6.998, 22.772], [5.756, 4.389, 18.642], [9.24, 2.071, 20.952], [3.694, 6.309, 15.69], [3.956, 3.172, 19.119], [2.326, 4.503, 18.647], [3.988, 3.188, 21.242], [9.012, 7.566, 13.722], [10.433, 7.121, 14.996], [2.231, 9.845, 18.566], [2.238, 5.848, 22.345], [5.738, 4.603, 20.758], [3.988, 1.748, 22.768], [3.99, 9.806, 22.717], [3.781, 4.38, 15.364], [7.488, 1.749, 22.765], [9.236, 9.848, 20.757], [5.27, 3.74, 16.828], [3.666, 7.243, 17.408], [9.24, 4.598, 20.756], [0.489, 1.746, 22.771], [1.716, 6.175, 17.798], [0.381, 7.459, 16.899], [1.914, 1.27, 17.98], [9.239, 5.851, 22.339], [10.046, 3.834, 14.008], [0.49, 8.434, 21.239], [2.241, 4.597, 20.76], [3.511, 1.942, 13.505], [0.533, 1.738, 15.383], [6.77, 5.49, 14.736], [9.344, 9.717, 18.806], [5.771, 1.302, 18.11], [5.566, 7.904, 17.228], [0.95, 2.866, 14.046], [9.099, 3.311, 15.338], [0.456, 1.966, 17.147], [8.051, 1.843, 15.306], [6.602, 9.054, 14.482], [7.09, 5.779, 18.195], [2.097, 8.58, 16.955], [6.312, 2.754, 15.386], [5.805, 0.115, 13.727], [0.229, 4.986, 11.082], [9.427, 6.32, 17.776], [7.389, 7.099, 15.089]]}, "structure_after_r2SCAN": {"cell_angstrom": [10.5, 10.5, 28.0], "elements": "O O O O Si O O Si O Si O Si O O O O O Si Si O O Si Si Si O Si O O O Si O O O Si Si O O O Si O Si O O Si O Si O O Si O O O O O Si O O O O O O Si O Si Si O O O Si O O Si O O Hf O O O O O Hf O Hf Hf O O O Hf Hf O Hf Hf O O Hf Hf O O O O O O O O O Hf O O Hf Hf O O O O O O O Hf O O O Hf Hf Hf O Hf Hf O O O Hf O O O Hf O O O Hf O Hf O Hf O Mg O Al Mg O O Al Al Al O Mg O O Mg O O O O", "tags": "111010101100111010101010011111110101000001110000000000011001110011110001112212122212112122222111111122121221212212112121112111222212211221112122111111111111111111", "positions_angstrom": [[2.806, 5.72, 11.386], [7.567, 8.193, 9.702], [9.791, 1.972, 12.029], [5.884, 2.443, 5.5], [0.741, 1.446, 11.55], [0.564, 1.267, 5.415], [7.18, 1.995, 12.219], [8.22, 1.629, 8.3], [8.813, 6.093, 9.524], [4.007, 5.241, 10.379], [4.979, 0.571, 7.266], [3.121, 4.092, 7.683], [6.78, 10.156, 11.182], [0.468, 9.161, 9.563], [0.848, 7.661, 11.763], [8.508, 2.124, 5.261], [9.175, 8.947, 11.535], [9.2, 8.319, 5.878], [1.573, 8.16, 8.95], [8.0, 7.351, 5.272], [5.651, 1.329, 9.534], [5.835, 0.018, 8.519], [7.521, 8.714, 11.257], [1.862, 1.843, 8.778], [3.276, 1.653, 5.632], [4.407, 7.792, 9.065], [8.44, 1.91, 9.839], [3.242, 4.951, 9.001], [8.785, 6.322, 12.369], [1.327, 6.246, 10.984], [8.281, 4.085, 11.2], [1.259, 6.663, 9.419], [7.012, 6.582, 7.549], [9.11, 5.448, 11.023], [3.934, 6.487, 6.17], [3.032, 8.498, 9.568], [9.583, 1.3, 7.497], [5.411, 6.386, 5.476], [4.66, 1.943, 6.45], [0.157, 7.94, 5.228], [6.974, 6.236, 5.947], [0.869, 10.34, 11.852], [3.181, 1.94, 9.698], [8.436, 2.492, 11.335], [1.915, 0.639, 7.686], [9.534, 1.0, 5.894], [1.792, 3.168, 7.815], [2.84, 7.321, 5.311], [8.152, 7.243, 8.509], [7.395, 0.229, 8.112], [2.162, 9.77, 5.425], [4.149, 7.168, 7.612], [7.429, 4.682, 5.629], [3.195, 5.057, 6.395], [1.643, 8.293, 5.808], [4.718, 1.45, 11.831], [4.899, 6.597, 10.073], [9.048, 9.944, 5.626], [7.467, 2.858, 7.542], [6.992, 7.965, 12.571], [4.788, 3.825, 10.671], [6.177, 0.703, 12.285], [4.41, 3.12, 7.539], [1.981, 0.748, 6.04], [4.599, 2.211, 10.37], [0.745, 1.674, 9.924], [5.384, 9.06, 8.925], [1.874, 2.137, 12.429], [7.337, 3.072, 5.934], [9.196, 7.953, 7.48], [1.437, 8.235, 7.405], [0.236, 9.07, 11.134], [10.208, 1.35, 17.211], [1.117, 9.332, 18.544], [2.811, 1.155, 21.868], [1.059, 7.554, 22.292], [5.9, 5.194, 13.534], [2.815, 10.402, 20.284], [7.506, 10.568, 16.212], [6.312, 10.409, 20.28], [9.81, 1.156, 21.866], [6.312, 7.882, 20.481], [8.188, 7.982, 17.0], [6.311, 1.159, 21.864], [3.064, 3.971, 13.639], [8.01, 9.273, 18.573], [6.311, 2.632, 20.474], [6.24, 10.474, 17.89], [8.063, 8.996, 20.764], [8.062, 5.113, 22.237], [6.311, 6.408, 21.869], [1.063, 3.741, 20.766], [4.563, 5.112, 22.24], [1.069, 4.11, 18.59], [9.213, 0.727, 15.529], [4.518, 2.461, 16.854], [9.014, 9.898, 13.985], [9.794, 9.306, 16.554], [10.245, 4.012, 16.513], [8.123, 4.98, 14.74], [1.062, 5.111, 22.237], [9.812, 7.877, 20.471], [4.955, 2.579, 14.855], [8.065, 7.556, 22.291], [4.498, 10.937, 16.876], [8.062, 3.746, 20.763], [2.812, 7.874, 20.478], [4.745, 6.248, 18.09], [4.56, 8.994, 20.768], [9.663, 5.048, 18.132], [8.062, 10.363, 22.239], [1.06, 10.361, 22.234], [8.097, 3.891, 18.656], [2.812, 2.624, 20.476], [3.145, 4.143, 16.419], [4.51, 9.224, 18.635], [4.56, 7.554, 22.296], [6.318, 4.84, 18.147], [9.813, 2.627, 20.476], [4.139, 6.826, 15.198], [4.512, 3.759, 18.652], [2.911, 5.078, 18.162], [4.561, 3.745, 20.766], [9.53, 8.053, 13.632], [11.073, 7.754, 14.7], [2.844, 10.413, 18.094], [2.811, 6.405, 21.869], [6.311, 5.16, 20.282], [4.561, 2.304, 22.292], [4.563, 10.363, 22.241], [4.36, 4.913, 14.804], [8.061, 2.306, 22.289], [9.809, 10.405, 20.281], [5.829, 4.321, 16.294], [4.27, 7.781, 16.889], [9.813, 5.154, 20.28], [1.062, 2.302, 22.295], [2.311, 6.796, 17.434], [0.971, 8.105, 16.627], [2.467, 1.821, 17.568], [9.811, 6.407, 21.863], [10.65, 4.4, 13.683], [1.063, 8.991, 20.763], [2.814, 5.153, 20.285], [3.728, 2.072, 13.455], [1.174, 2.199, 15.096], [7.377, 6.134, 13.669], [9.865, 10.306, 18.343], [6.228, 1.924, 17.826], [6.164, 8.512, 16.572], [1.447, 3.329, 13.774], [9.514, 3.997, 14.889], [0.959, 2.588, 16.83], [8.582, 2.454, 14.84], [6.816, 9.287, 14.634], [7.715, 6.242, 17.826], [2.715, 9.156, 16.486], [6.839, 3.428, 14.724], [5.881, 0.108, 13.688], [0.202, 5.116, 11.073], [10.023, 6.891, 17.42], [8.004, 7.542, 14.853]]}, "run_times": ["melt and quench of 2 cells with the learned potential PET-MAD, 64 runs (162 atoms): 2,383 to 5,736 s each on 4 vCPUs (AMD EPYC, Intel Xeon).", "r²SCAN relaxation, 128 runs (162 atoms): 90 to 1,083 s each on 16 vCPUs (AMD EPYC, Intel Xeon).", "HSE06 single point, 4 runs (162 atoms): 473 to 665 s each on 16 vCPUs (AMD EPYC, Intel Xeon)."]}